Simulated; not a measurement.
{"material": "amorphous Ti₀.₆Si₀.₄O₂ on AlGaAs₂", "family": "amorphous insulators on silicon, germanium and other cubic channels", "design": {"channel": "AlGaAs2", "host": "Ti", "guest": "Si", "share": 0.4, "nitrogen": 0}, "what": "one periodic stack of amorphous Ti₀.₆Si₀.₄O₂ and AlGaAs₂(001), with two interfaces", "formula": "Al24Ga24Ti27As40O102Si18", "method": "A stack is periodic, with two abrupt interfaces on AlGaAs₂(001), and has no native oxide, interlayer, hydrogen or fixed charge. Both of the channel's faces end in Al and Ga. The insulator has just enough extra anions to take the electrons of the faces' cut bonds. The channel is an unstrained, ordered cell of eight atoms, and not a random alloy. The insulator was melted and quenched between the faces by the learned potential PET-MAD, with every mass set to 25 u, under restraints that keep the channel whole, its back bonds free of anions, the anions apart and the film unpolarised. Then r²SCAN relaxed it for up to about eight steps at one k-point, with the channel's inner planes held, and lined up the two sides by the potentials at their atoms. The insulator's edges are medians over 6 cells of the glass alone, which PET-MAD quenched and r²SCAN relaxed. They are from PBE0 with 1/ε∞ of exact exchange, in one snapshot of PET-MAD's zero-point and 300 K vibrations. The channel's edges are HSE06's at r²SCAN's lattice, with the valence edge raised as spin–orbit coupling raises r²SCAN's. The code is our DFT code, but for the channel's lattice and spin–orbit shift and the glass's ε∞, which are VASP's.", "check_against_measurements": {"summary": "This method failed its check, against internal photoemission from one group on 12 channels and photoemission from seven groups on silicon. Between channels, a change in the insulator's conduction edge over the channel's valence edge was 0.68 eV off (root mean square), where 0.5 was allowed and predicting no change gives 0.70. A change of insulator was 0.69 eV off for electrons, against 0.64, and 0.87 for holes, against 0.92. Without silica, both were about twice as far off as predicting no change. Against internal photoemission, the conduction edges of insulators other than silica lay 0.5 eV too low on silicon, on average, and 0.5 eV too high on germanium. Barriers for holes were 0.7 eV too high on average, and Al₂O₃'s and HfO₂'s on silicon 0.9 to 2.3 eV too high. Nine of the alloy channels weren't compared, SiGe among them. The channel's gap, which the barrier for electrons subtracts, is unchecked, as are the density, the permittivity and the bonds.", "properties": {}}, "caveats": ["The potential feels no long-range field, and it sets where the ions near the interface end up, and so the interface's dipole. Melting eight pairs again in r²SCAN moved their mean barriers by up to 0.7 eV, and the standard errors leave that out.", "A stack has a gap if r²SCAN gives it over 0.3 eV at its one k-point. The others are averaged in, and the mean is unsound if they are the majority.", "By our own rule, a cell is partly crystallised if its cations' strongest Bragg peak is over half a perfect crystal's. Glassy ones have 0.15 to 0.4 of it, and some lie between.", "The hybrid's gaps of these glasses can miss those of real films by about 2 eV either way. Silica's is 9.9 eV against a measured 8.9 (Afanas'ev and Stesmans, 2000)."], "this_stack": {"electron_barrier_ev": 0.214, "hole_barrier_ev": 4.169, "r2scan_gap_at_one_k_point_ev": 0.66}, "mean_of_all_stacks": {"electron_barrier_ev": 0.273, "hole_barrier_ev": 4.11, "percent_with_a_gap": 90.0}, "partly_crystallised": false, "strongest_bragg_peak_of_the_cations": 0.181, "mean_atom_of_the_channel_faces": {"bonds_to_insulator_anions": 2.188, "bonds_to_insulator_cations": 0.188, "bonds_along_the_face": 0.0, "share_with_under_four_bonds": 0.062}, "largest_force_left_ev_angstrom": 0.083, "quench_ps": 13.8, "structure_from_learned_potential": {"lattice_angstrom": [[11.347, 0.0, 0.0], [0.0, 11.347, 0.0], [0.0, 0.0, 31.812]], "sites_fractional": [["Al", 0.9863, 0.0274, 0.4512], ["Ga", 0.2748, 0.2649, 0.4365], ["Al", 0.9505, 0.4386, 0.4513], ["Ga", 0.2738, 0.783, 0.4468], ["Al", 0.5032, 0.9998, 0.4657], ["Ga", 0.7479, 0.2419, 0.4279], ["Al", 0.4924, 0.4856, 0.4422], ["Ga", 0.7585, 0.7252, 0.4505], ["As", 0.1194, 0.3773, 0.4038], ["As", 0.388, 0.1101, 0.4027], ["As", 0.118, 0.8868, 0.4072], ["As", 0.3784, 0.6322, 0.4027], ["As", 0.6203, 0.3782, 0.3937], ["As", 0.8869, 0.1217, 0.3918], ["As", 0.6222, 0.8671, 0.4103], ["As", 0.8801, 0.6052, 0.4032], ["Al", 0.0079, 0.2552, 0.3541], ["Ga", 0.2476, 0.9999, 0.3589], ["Al", 0.0024, 0.7498, 0.3603], ["Ga", 0.2486, 0.5063, 0.3587], ["Al", 0.4952, 0.243, 0.3555], ["Ga", 0.7456, 0.9904, 0.3585], ["Al", 0.5052, 0.7515, 0.3585], ["Ga", 0.7516, 0.5027, 0.3545], ["As", 0.1246, 0.125, 0.3121], ["As", 0.3754, 0.375, 0.3121], ["As", 0.1246, 0.625, 0.3121], ["As", 0.3754, 0.875, 0.3121], ["As", 0.6246, 0.125, 0.3121], ["As", 0.8754, 0.375, 0.3121], ["As", 0.6246, 0.625, 0.3121], ["As", 0.8754, 0.875, 0.3121], ["Al", 0.0, 0.0, 0.2675], ["Ga", 0.25, 0.25, 0.2675], ["Al", 0.0, 0.5, 0.2675], ["Ga", 0.25, 0.75, 0.2675], ["Al", 0.5, 0.0, 0.2675], ["Ga", 0.75, 0.25, 0.2675], ["Al", 0.5, 0.5, 0.2675], ["Ga", 0.75, 0.75, 0.2675], ["As", 0.1246, 0.375, 0.2229], ["As", 0.3754, 0.125, 0.2229], ["As", 0.1246, 0.875, 0.2229], ["As", 0.3754, 0.625, 0.2229], ["As", 0.6246, 0.375, 0.2229], ["As", 0.8754, 0.125, 0.2229], ["As", 0.6246, 0.875, 0.2229], ["As", 0.8754, 0.625, 0.2229], ["Al", 0.0, 0.25, 0.1783], ["Ga", 0.25, 0.0, 0.1783], ["Al", 0.0, 0.75, 0.1783], ["Ga", 0.25, 0.5, 0.1783], ["Al", 0.5, 0.25, 0.1783], ["Ga", 0.75, 0.0, 0.1783], ["Al", 0.5, 0.75, 0.1783], ["Ga", 0.75, 0.5, 0.1783], ["As", 0.1246, 0.125, 0.1338], ["As", 0.3754, 0.375, 0.1338], ["As", 0.1246, 0.625, 0.1338], ["As", 0.3754, 0.875, 0.1338], ["As", 0.6246, 0.125, 0.1338], ["As", 0.8754, 0.375, 0.1338], ["As", 0.6246, 0.625, 0.1338], ["As", 0.8754, 0.875, 0.1338], ["Al", 0.9985, 1.0, 0.0873], ["Ga", 0.2416, 0.263, 0.0896], ["Al", 0.0056, 0.4982, 0.0903], ["Ga", 0.2453, 0.7574, 0.0863], ["Al", 0.4987, 0.0034, 0.0887], ["Ga", 0.7449, 0.248, 0.0873], ["Al", 0.4964, 0.5033, 0.0862], ["Ga", 0.7473, 0.753, 0.0889], ["As", 0.1266, 0.3889, 0.0409], ["As", 0.3736, 0.1426, 0.0501], ["As", 0.1123, 0.8748, 0.0379], ["As", 0.3792, 0.6434, 0.0403], ["As", 0.6147, 0.3681, 0.0406], ["As", 0.8732, 0.1247, 0.0425], ["As", 0.6271, 0.8814, 0.0437], ["As", 0.8846, 0.6284, 0.0503], ["Al", 0.9977, 0.2523, 0.9991], ["Ga", 0.2295, 0.0387, 0.0092], ["Al", 0.9698, 0.7431, 0.9916], ["Ga", 0.2345, 0.5433, 0.9966], ["Al", 0.4811, 0.2457, 0.9926], ["Ga", 0.775, 0.9766, 0.9969], ["Al", 0.4882, 0.7894, 0.9949], ["Ga", 0.7689, 0.4892, 0.0116], ["O", 0.9861, 0.5078, 0.4973], ["Ti", 0.6858, 0.6613, 0.6673], ["Si", 0.7775, 0.99, 0.8948], ["O", 0.1045, 0.2606, 0.7481], ["Si", 0.177, 0.68, 0.5323], ["O", 0.1971, 0.6863, 0.4824], ["O", 0.2917, 0.0374, 0.7816], ["O", 0.9777, 0.0415, 0.7298], ["Ti", 0.2234, 0.7448, 0.8617], ["O", 0.067, 0.1181, 0.4834], ["O", 0.1157, 0.6517, 0.8874], ["O", 0.7998, 0.1199, 0.788], ["O", 0.3084, 0.5294, 0.9458], ["O", 0.8377, 0.8299, 0.9807], ["Ti", 0.1606, 0.2365, 0.6936], ["O", 0.1703, 0.4129, 0.6975], ["O", 0.4696, 0.9669, 0.9082], ["O", 0.2327, 0.5545, 0.5485], ["Ti", 0.4383, 0.7362, 0.6849], ["O", 0.283, 0.6523, 0.6743], ["O", 0.8567, 0.9738, 0.4749], ["O", 0.0769, 0.6961, 0.7691], ["Ti", 0.829, 0.2933, 0.5294], ["O", 0.9255, 0.6858, 0.9381], ["O", 0.3369, 0.4738, 0.613], ["O", 0.4872, 0.5845, 0.7777], ["O", 0.3469, 0.2409, 0.8227], ["O", 0.713, 0.0879, 0.8656], ["Si", 0.3975, 0.4364, 0.9246], ["O", 0.6657, 0.1145, 0.4537], ["Si", 0.8883, 0.2566, 0.6767], ["O", 0.0309, 0.1097, 0.8134], ["O", 0.4249, 0.2536, 0.7388], ["O", 0.7345, 0.6222, 0.8926], ["O", 0.5105, 0.6466, 0.6392], ["O", 0.4019, 0.3241, 0.956], ["O", 0.3519, 0.417, 0.8762], ["Ti", 0.652, 0.2083, 0.6228], ["Ti", 0.5203, 0.496, 0.6174], ["Ti", 0.9469, 0.1523, 0.7669], ["O", 0.5669, 0.1344, 0.8032], ["O", 0.2353, 0.0925, 0.6996], ["Ti", 0.4404, 0.2702, 0.5078], ["O", 0.6338, 0.9576, 0.5071], ["Ti", 0.294, 0.9765, 0.7313], ["O", 0.8511, 0.3217, 0.4662], ["O", 0.5277, 0.1317, 0.6651], ["Ti", 0.748, 0.7147, 0.9391], ["O", 0.7843, 0.1772, 0.6576], ["O", 0.3723, 0.8994, 0.4797], ["O", 0.6722, 0.4437, 0.7411], ["O", 0.7941, 0.3759, 0.9068], ["O", 0.582, 0.7133, 0.7084], ["Si", 0.2714, 0.4285, 0.5678], ["O", 0.5635, 0.3363, 0.639], ["Ti", 0.9087, 0.5987, 0.5336], ["Ti", 0.2939, 0.4872, 0.6709], ["O", 0.5611, 0.1763, 0.5773], ["O", 0.8926, 0.5284, 0.5897], ["O", 0.8816, 0.8233, 0.7406], ["O", 0.2483, 0.7984, 0.5502], ["O", 0.0401, 0.6892, 0.5463], ["O", 0.6482, 0.4621, 0.8331], ["Ti", 0.4189, 0.1519, 0.7837], ["Ti", 0.6475, 0.5595, 0.7885], ["O", 0.6835, 0.7031, 0.8131], ["O", 0.8195, 0.5724, 0.7731], ["Ti", 0.9327, 0.6701, 0.7449], ["Si", 0.3586, 0.6395, 0.7746], ["O", 0.1596, 0.8776, 0.7177], ["O", 0.118, 0.1507, 0.9894], ["O", 0.5468, 0.7654, 0.9425], ["O", 0.6914, 0.5206, 0.6324], ["Ti", 0.1698, 0.7135, 0.7223], ["O", 0.4408, 0.4577, 0.687], ["O", 0.0057, 0.4724, 0.9187], ["O", 0.9966, 0.4866, 0.7466], ["O", 0.5258, 0.1156, 0.9687], ["O", 0.3319, 0.7808, 0.902], ["O", 0.1413, 0.8693, 0.842], ["O", 0.7629, 0.3232, 0.5917], ["O", 0.9931, 0.254, 0.9403], ["Ti", 0.1388, 0.1909, 0.5283], ["Ti", 0.1362, 0.4266, 0.7594], ["O", 0.0285, 0.7166, 0.6936], ["Ti", 0.5782, 0.0263, 0.5599], ["O", 0.4379, 0.8943, 0.6715], ["O", 0.8849, 0.935, 0.6584], ["Ti", 0.6737, 0.4764, 0.8889], ["O", 0.2621, 0.2388, 0.4943], ["O", 0.7651, 0.1393, 0.5273], ["O", 0.3048, 0.6795, 0.8191], ["Ti", 0.977, 0.8943, 0.704], ["O", 0.8162, 0.6049, 0.6966], ["O", 0.2962, 0.0835, 0.9511], ["O", 0.593, 0.3335, 0.5084], ["O", 0.672, 0.9291, 0.8095], ["O", 0.7259, 0.7867, 0.6366], ["Si", 0.6892, 0.0712, 0.8154], ["O", 0.5625, 0.5116, 0.564], ["O", 0.8634, 0.3954, 0.6615], ["O", 0.5787, 0.5512, 0.4813], ["O", 0.0222, 0.2189, 0.6648], ["O", 0.4636, 0.0196, 0.7341], ["Ti", 0.4491, 0.2834, 0.6842], ["O", 0.1766, 0.3248, 0.5675], ["Si", 0.0422, 0.607, 0.927], ["O", 0.7673, 0.0284, 0.9424], ["O", 0.8115, 0.6975, 0.503], ["O", 0.7685, 0.4655, 0.5255], ["Si", 0.4285, 0.0238, 0.9525], ["O", 0.7114, 0.6041, 0.9741], ["Ti", 0.8204, 0.4561, 0.7285], ["O", 0.9719, 0.262, 0.5395], ["O", 0.536, 0.475, 0.9174], ["Si", 0.6271, 0.4705, 0.5197], ["O", 0.7202, 0.8541, 0.8863], ["Si", 0.7455, 0.9272, 0.646], ["O", 0.4634, 0.1024, 0.5079], ["O", 0.8734, 0.281, 0.7276], ["Ti", 0.3181, 0.9365, 0.5371], ["O", 0.3887, 0.368, 0.547], ["O", 0.2153, 0.0553, 0.5479], ["Si", 0.9128, 0.3732, 0.934], ["Si", 0.2651, 0.3326, 0.8492], ["O", 0.8802, 0.3848, 0.9845], ["O", 0.2575, 0.5578, 0.7501], ["Ti", 0.1554, 0.1678, 0.9299], ["O", 0.4081, 0.3608, 0.4568], ["Si", 0.8083, 0.4452, 0.616], ["O", 0.5202, 0.7955, 0.8573], ["O", 0.6901, 0.0044, 0.6063], ["O", 0.4509, 0.9421, 0.5714], ["O", 0.107, 0.0435, 0.9036], ["Si", 0.742, 0.0445, 0.49], ["O", 0.4012, 0.9139, 0.9846], ["O", 0.1026, 0.6354, 0.9738], ["Si", 0.6531, 0.817, 0.8402], ["O", 0.9054, 0.9653, 0.8733], ["O", 0.3067, 0.283, 0.6623], ["O", 0.1808, 0.4016, 0.8154], ["O", 0.1933, 0.2619, 0.8861], ["Ti", 0.0487, 0.9968, 0.8533], ["Si", 0.5271, 0.0025, 0.689], ["O", 0.3531, 0.7563, 0.7409], ["O", 0.6621, 0.9584, 0.6866], ["Si", 0.4677, 0.8239, 0.9032]]}, "structure_after_r2scan": {"lattice_angstrom": [[11.347, 0.0, 0.0], [0.0, 11.347, 0.0], [0.0, 0.0, 31.812]], "sites_fractional": [["Al", 0.9864, 0.0222, 0.4509], ["Ga", 0.274, 0.2621, 0.4367], ["Al", 0.9506, 0.4363, 0.4514], ["Ga", 0.273, 0.7783, 0.4468], ["Al", 0.5043, 0.9985, 0.465], ["Ga", 0.7456, 0.2376, 0.4291], ["Al", 0.4932, 0.4828, 0.4428], ["Ga", 0.7631, 0.7266, 0.4516], ["As", 0.1198, 0.3757, 0.4046], ["As", 0.3881, 0.1094, 0.4033], ["As", 0.1194, 0.8844, 0.4072], ["As", 0.3787, 0.6302, 0.4034], ["As", 0.6213, 0.376, 0.3948], ["As", 0.8858, 0.1202, 0.3926], ["As", 0.6243, 0.8639, 0.4112], ["As", 0.8802, 0.6045, 0.4042], ["Al", 0.0072, 0.2544, 0.3544], ["Ga", 0.2478, 0.9995, 0.3585], ["Al", 0.002, 0.7482, 0.3602], ["Ga", 0.2484, 0.5051, 0.3586], ["Al", 0.4951, 0.2427, 0.3556], ["Ga", 0.7445, 0.9895, 0.3584], ["Al", 0.505, 0.7504, 0.3586], ["Ga", 0.7512, 0.5022, 0.3548], ["As", 0.1246, 0.125, 0.3121], ["As", 0.3754, 0.375, 0.3121], ["As", 0.1246, 0.625, 0.3121], ["As", 0.3754, 0.875, 0.3121], ["As", 0.6246, 0.125, 0.3121], ["As", 0.8754, 0.375, 0.3121], ["As", 0.6246, 0.625, 0.3121], ["As", 0.8754, 0.875, 0.3121], ["Al", 0.0, 0.0, 0.2675], ["Ga", 0.25, 0.25, 0.2675], ["Al", 0.0, 0.5, 0.2675], ["Ga", 0.25, 0.75, 0.2675], ["Al", 0.5, 0.0, 0.2675], ["Ga", 0.75, 0.25, 0.2675], ["Al", 0.5, 0.5, 0.2675], ["Ga", 0.75, 0.75, 0.2675], ["As", 0.1246, 0.375, 0.2229], ["As", 0.3754, 0.125, 0.2229], ["As", 0.1246, 0.875, 0.2229], ["As", 0.3754, 0.625, 0.2229], ["As", 0.6246, 0.375, 0.2229], ["As", 0.8754, 0.125, 0.2229], ["As", 0.6246, 0.875, 0.2229], ["As", 0.8754, 0.625, 0.2229], ["Al", 0.0, 0.25, 0.1783], ["Ga", 0.25, 0.0, 0.1783], ["Al", 0.0, 0.75, 0.1783], ["Ga", 0.25, 0.5, 0.1783], ["Al", 0.5, 0.25, 0.1783], ["Ga", 0.75, 0.0, 0.1783], ["Al", 0.5, 0.75, 0.1783], ["Ga", 0.75, 0.5, 0.1783], ["As", 0.1246, 0.125, 0.1338], ["As", 0.3754, 0.375, 0.1338], ["As", 0.1246, 0.625, 0.1338], ["As", 0.3754, 0.875, 0.1338], ["As", 0.6246, 0.125, 0.1338], ["As", 0.8754, 0.375, 0.1338], ["As", 0.6246, 0.625, 0.1338], ["As", 0.8754, 0.875, 0.1338], ["Al", 0.9978, 0.9999, 0.0874], ["Ga", 0.2417, 0.2624, 0.09], ["Al", 0.0057, 0.4975, 0.0904], ["Ga", 0.2446, 0.7566, 0.0869], ["Al", 0.4985, 0.0029, 0.089], ["Ga", 0.7453, 0.2474, 0.0879], ["Al", 0.4965, 0.5026, 0.0865], ["Ga", 0.7471, 0.753, 0.0897], ["As", 0.1267, 0.3871, 0.0408], ["As", 0.3721, 0.14, 0.0501], ["As", 0.1096, 0.8712, 0.0379], ["As", 0.3781, 0.6423, 0.0407], ["As", 0.6123, 0.3643, 0.0411], ["As", 0.8716, 0.1233, 0.0423], ["As", 0.6266, 0.8808, 0.044], ["As", 0.8822, 0.6272, 0.0509], ["Al", 0.9976, 0.2508, 0.9998], ["Ga", 0.2278, 0.0342, 0.0099], ["Al", 0.9661, 0.7389, 0.9921], ["Ga", 0.2315, 0.5422, 0.9977], ["Al", 0.4789, 0.2428, 0.9931], ["Ga", 0.774, 0.9739, 0.997], ["Al", 0.4859, 0.7893, 0.9965], ["Ga", 0.7682, 0.4847, 0.0135], ["O", 0.9853, 0.4999, 0.4987], ["Ti", 0.6832, 0.6534, 0.6689], ["Si", 0.7796, 0.9825, 0.8941], ["O", 0.1051, 0.2539, 0.7492], ["Si", 0.1774, 0.6722, 0.5324], ["O", 0.1943, 0.6828, 0.4825], ["O", 0.2929, 0.0325, 0.7842], ["O", 0.981, 0.034, 0.7316], ["Ti", 0.2232, 0.7416, 0.8638], ["O", 0.0667, 0.1121, 0.4839], ["O", 0.1122, 0.6508, 0.8882], ["O", 0.7988, 0.1068, 0.7872], ["O", 0.3034, 0.528, 0.9465], ["O", 0.8316, 0.8231, 0.9819], ["Ti", 0.1609, 0.2278, 0.6948], ["O", 0.1745, 0.4042, 0.6996], ["O", 0.4691, 0.9622, 0.9084], ["O", 0.235, 0.546, 0.5475], ["Ti", 0.4377, 0.7277, 0.6862], ["O", 0.2812, 0.6446, 0.6766], ["O", 0.8576, 0.9667, 0.475], ["O", 0.0745, 0.6906, 0.7719], ["Ti", 0.8319, 0.2886, 0.5284], ["O", 0.9218, 0.6846, 0.9378], ["O", 0.3356, 0.4668, 0.6131], ["O", 0.4844, 0.5752, 0.7795], ["O", 0.3483, 0.2388, 0.8234], ["O", 0.7163, 0.0816, 0.865], ["Si", 0.3937, 0.4351, 0.9259], ["O", 0.6643, 0.108, 0.455], ["Si", 0.8868, 0.2505, 0.6787], ["O", 0.03, 0.1083, 0.8152], ["O", 0.4214, 0.2481, 0.7391], ["O", 0.7299, 0.621, 0.8928], ["O", 0.5077, 0.6376, 0.6411], ["O", 0.3983, 0.3229, 0.9572], ["O", 0.3475, 0.4132, 0.8776], ["Ti", 0.6544, 0.2002, 0.623], ["Ti", 0.5205, 0.4865, 0.6181], ["Ti", 0.9462, 0.145, 0.7685], ["O", 0.5688, 0.1344, 0.8034], ["O", 0.2341, 0.0835, 0.7027], ["Ti", 0.4403, 0.265, 0.5071], ["O", 0.6375, 0.9502, 0.5087], ["Ti", 0.2929, 0.9684, 0.7347], ["O", 0.851, 0.3189, 0.4669], ["O", 0.5249, 0.1234, 0.6665], ["Ti", 0.7437, 0.7115, 0.9407], ["O", 0.7831, 0.1698, 0.6605], ["O", 0.3717, 0.8973, 0.4806], ["O", 0.6711, 0.4373, 0.7428], ["O", 0.791, 0.3737, 0.9086], ["O", 0.5799, 0.7034, 0.7104], ["Si", 0.2726, 0.4204, 0.5673], ["O", 0.5594, 0.328, 0.6395], ["Ti", 0.9091, 0.5921, 0.5347], ["Ti", 0.2925, 0.4807, 0.6705], ["O", 0.564, 0.1693, 0.5783], ["O", 0.8919, 0.5225, 0.5918], ["O", 0.8813, 0.8176, 0.7433], ["O", 0.25, 0.7889, 0.5512], ["O", 0.0419, 0.6803, 0.5481], ["O", 0.647, 0.4578, 0.8348], ["Ti", 0.4195, 0.1488, 0.7845], ["Ti", 0.6456, 0.5522, 0.7902], ["O", 0.6827, 0.6978, 0.8134], ["O", 0.8201, 0.5623, 0.7754], ["Ti", 0.9317, 0.663, 0.7478], ["Si", 0.3569, 0.6333, 0.7769], ["O", 0.1574, 0.869, 0.7208], ["O", 0.119, 0.1495, 0.9899], ["O", 0.5466, 0.7629, 0.9441], ["O", 0.6899, 0.5118, 0.6346], ["Ti", 0.1676, 0.7056, 0.7244], ["O", 0.4367, 0.4493, 0.6878], ["O", 0.0027, 0.4704, 0.9195], ["O", 0.9972, 0.4809, 0.7473], ["O", 0.524, 0.1144, 0.9679], ["O", 0.3302, 0.7768, 0.9045], ["O", 0.1464, 0.8686, 0.8432], ["O", 0.7619, 0.3159, 0.594], ["O", 0.9919, 0.2518, 0.9408], ["Ti", 0.1404, 0.1827, 0.5282], ["Ti", 0.136, 0.4188, 0.7605], ["O", 0.0263, 0.7064, 0.6963], ["Ti", 0.576, 0.0189, 0.5594], ["O", 0.4382, 0.8859, 0.6728], ["O", 0.8816, 0.9267, 0.6612], ["Ti", 0.6712, 0.4756, 0.8912], ["O", 0.2641, 0.2319, 0.4947], ["O", 0.7693, 0.1342, 0.5273], ["O", 0.3046, 0.6746, 0.8213], ["Ti", 0.9754, 0.8868, 0.706], ["O", 0.8134, 0.5993, 0.6988], ["O", 0.2945, 0.0811, 0.9498], ["O", 0.594, 0.327, 0.5092], ["O", 0.6618, 0.9232, 0.81], ["O", 0.7216, 0.7803, 0.6387], ["Si", 0.6874, 0.0638, 0.8154], ["O", 0.5639, 0.5045, 0.5654], ["O", 0.8624, 0.3894, 0.6635], ["O", 0.5772, 0.5462, 0.483], ["O", 0.021, 0.2128, 0.6669], ["O", 0.4617, 0.0124, 0.7358], ["Ti", 0.4463, 0.2739, 0.684], ["O", 0.1785, 0.3164, 0.5684], ["Si", 0.0385, 0.605, 0.9278], ["O", 0.7747, 0.0218, 0.9416], ["O", 0.8132, 0.6919, 0.5045], ["O", 0.768, 0.4598, 0.5273], ["Si", 0.4267, 0.0221, 0.9523], ["O", 0.7121, 0.5958, 0.9738], ["Ti", 0.8194, 0.45, 0.7299], ["O", 0.9738, 0.2582, 0.5401], ["O", 0.5314, 0.4764, 0.9187], ["Si", 0.6273, 0.4641, 0.5204], ["O", 0.7177, 0.8493, 0.8861], ["Si", 0.7422, 0.9214, 0.648], ["O", 0.4692, 0.0975, 0.5088], ["O", 0.8733, 0.2754, 0.7296], ["Ti", 0.3175, 0.9268, 0.5369], ["O", 0.3918, 0.3607, 0.548], ["O", 0.2163, 0.0475, 0.5479], ["Si", 0.9108, 0.3707, 0.9354], ["Si", 0.2637, 0.3272, 0.8504], ["O", 0.8809, 0.3823, 0.986], ["O", 0.2541, 0.5533, 0.7529], ["Ti", 0.1528, 0.1622, 0.9307], ["O", 0.4072, 0.3589, 0.4579], ["Si", 0.8079, 0.4381, 0.6175], ["O", 0.5179, 0.7857, 0.8588], ["O", 0.6887, 0.0005, 0.6088], ["O", 0.4499, 0.9353, 0.5717], ["O", 0.097, 0.0357, 0.9064], ["Si", 0.7435, 0.0382, 0.4905], ["O", 0.3995, 0.9132, 0.9848], ["O", 0.0977, 0.6329, 0.9746], ["Si", 0.6493, 0.8103, 0.8408], ["O", 0.9055, 0.9524, 0.8715], ["O", 0.3043, 0.27, 0.662], ["O", 0.1791, 0.3955, 0.8164], ["O", 0.1903, 0.2528, 0.8855], ["Ti", 0.0495, 0.9927, 0.8547], ["Si", 0.5252, 0.995, 0.6905], ["O", 0.3532, 0.7491, 0.743], ["O", 0.6603, 0.9512, 0.6891], ["Si", 0.4668, 0.819, 0.9046]]}, "definitions": "The barrier for holes is the channel's valence edge less the insulator's, and that for electrons is the insulator's conduction edge less the channel's. By our own rule, the glass's valence edge passes over one filled level for every 20 anions, which in oxides usually puts it 0.2 to 0.7 eV under the highest, and with nitrogen can put it further. Its conduction edge passes over up to as many empty levels that are spread over fewer than ten atoms.", "run_times": ["r²SCAN and HSE06 on the channel's crystal in our DFT code (8 atoms): 41 s on 16 vCPUs (AMD EPYC).", "melt, quench and vibrations of the glass with PET-MAD, 6 runs (105 atoms): 3,016 to 3,149 s each on 4 vCPUs (AMD EPYC).", "r²SCAN relaxation of the glass in our DFT code, 6 runs (105 atoms): 225 to 812 s each on 16 vCPUs (AMD EPYC, Intel Xeon).", "levels of the glass in our DFT code, once with HSE06 and twice with dielectric-dependent PBE0, 6 runs (105 atoms): 251 to 456 s each on 16 vCPUs (AMD EPYC, Intel Xeon).", "melt and quench of the insulator on the channel with PET-MAD, 10 runs (235 atoms): 505 to 1,388 s each on 16 vCPUs (AMD EPYC, Intel Xeon).", "r²SCAN relaxation of the stack in our DFT code, 10 runs (235 atoms): 285 to 1,510 s each on 16 vCPUs (AMD EPYC, Intel Xeon)."]}